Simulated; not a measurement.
{"formula": "AgIn5S8", "space_group": "F-43m", "property": "point defect", "of": {"defect": "Mn on In's site", "site": ["In", "16e", 0.6309, 0.6309, 0.6309]}, "method": {"name": "DD-RSH-CAM supercell at one k-point, with the atoms held where r²SCAN left them after a search in PBEsol, and corrected for its size", "program": "VASP 6.6.1, with our DFT code for the band gap and the permittivities, and pydefect 0.10.1 for the correction", "known_error": "Only four levels of V to Ni in semiconductors were checked, which were 0.5 eV from measured ones on average and up to 1.2."}, "notes": ["Those differ slightly, which adds to the error of any difference between the runs, and can by itself fail a check.", "VASP then ran DD-RSH-CAM on six of the defect's structures and on the perfect cell, with the atoms held. Those are the states that were stable in r²SCAN or might become so, with any other spin that lay lowest in PBEsol but that neither of the two could hold, and the hybrid hasn't tested any other charge. The valence-band top is the perfect cell's highest level, moved by r²SCAN's step from its k-point to the true top, and the gap of 1.3 eV is DD-RSH-CAM's by our DFT code. DD-RSH-CAM's share of exact exchange falls from 100% at short range to 14% at long range, which is the inverse of the crystal's electronic permittivity, and is half way between at 0.4 Å.", "Where Mn has a partly filled d or f shell, its levels are less sure, since its structures and spins come from semilocal functionals, and a hybrid too can misplace such a shell.", "Only the nearest neighbours are listed, so longer bonds may be left out.", "The remaining notes are on the crystal's structure and ground state.", "r²SCAN puts Cu's and Ag's filled d levels too high, so such a compound's gap is typically 0.6 to 1.1 eV too narrow, and can close."], "caution": "Some of these results are doubtful; see the notes after them.", "values": {"host_band_gap_eV": 1.28, "stable_charges": [1, 0, -1], "transition_levels": [{"charges": "+1/0", "above_valence_band_eV": 0.3, "below_conduction_band_eV": 0.98}, {"charges": "0/-1", "above_valence_band_eV": 0.62, "below_conduction_band_eV": 0.66}]}, "structure": {"cell": {"a": 10.882}, "sites": [["Ag", "4a", 0, 0, 0], ["In", "4c", 0.25, 0.25, 0.25], ["In", "16e", 0.6309, 0.6309, 0.6309], ["S", "16e", 0.3839, 0.3839, 0.3839], ["S", "16e", 0.8676, 0.8676, 0.8676]], "relaxed_in": "r²SCAN", "starting_structure": "a calculated one from the Materials Project"}, "ground_state": {"method": "r²SCAN", "program": "our DFT code", "energy_above_hull_meV_per_atom": 0, "magnetic_order": "none"}, "notes_on_the_results": {"notes": ["Charges from +4 to −2 were calculated, in a supercell of 56 atoms whose images lie 10.9 Å apart. There, at one mean-value k-point, away from Γ, VASP relaxed 43 defect structures with PBEsol, and then, with r²SCAN, the best at each charge that the defect held. A relaxation stops, often at its first step in the second functional, once it is predicted to gain under 4 meV more in the first or 8 meV in the second, and that gain is counted. One that runs out of steps may have up to 50 meV left. The size correction (after Kumagai and Oba) uses a static permittivity of 12.8, from our DFT code's perturbation theory with r²SCAN. That functional gives this crystal a direct gap of only 0.51 eV, so the permittivity is a rough one, from a coarse k-mesh that avoids the points of high symmetry. Of two sites it is on the one that is lowest at a charge of +4, by 0.48 eV in PBEsol. Its other charges were started only there, and on another site its levels may differ.", "As the Fermi level rises through the gap, the defect's charge goes from +1 to 0, then −1. (+1/0) lies 0.30 eV above the valence-band top and 0.98 eV below the conduction-band bottom. (0/−1) lies 0.62 eV above the valence-band top and 0.66 eV below the conduction-band bottom.", "Counting from the valence-band top, the study from r²SCAN's energies, in HSE06's gap of 0.9 eV, has (+1/0) at 0.73 eV. That puts (+1/0) 0.22 eV below HSE06's conduction-band bottom.", "At a charge of +1, with three unpaired electrons and 78% of the atoms' spin on one Mn, it has 6 S at 2.36 to 2.54 Å, where In had 6 S at 2.58 to 2.70 Å. At a charge of 0, with four unpaired electrons and 87% of the atoms' spin on one Mn, it has 6 S at 2.38 to 2.65 Å, where In had 6 S at 2.58 to 2.70 Å. At a charge of −1, with five unpaired electrons and 98% of the atoms' spin on one Mn, it has 6 S at 2.53 to 2.66 Å, where In had 6 S at 2.58 to 2.70 Å.", "In DD-RSH-CAM some of the charge is in a band at a charge of +4, +2 and −2, so those are left out.", "At a charge of +1, DD-RSH-CAM leaves a force of 0.8 eV/Å, net of any in the perfect cell, on an atom, so that state might gain up to some tenths of an eV by relaxing.", "The remaining notes are on the crystal's structure and ground state.", "Learned potentials relaxed some other structures of this formula and put them higher, and DFT didn't calculate them, so one may still be lower."]}, "run_times": {"this_property": ["Our DFT code, r²SCAN DFPT permittivity and Born charges with their ground state (14 atoms, 5×5×5 k-mesh, further k-points of its own for the field's response): 37 s on 16 vCPUs (AMD EPYC).", "Our DFT code, RPA@r²SCAN dielectric matrix at one q-point with its ground state (14 atoms, 1 k-point, 1,344 empty bands, 150 eV screening cutoff): 24 s on 16 vCPUs (Intel Xeon).", "Our DFT code, DD-RSH-CAM single point (14 atoms, 4×4×4 k-mesh): 30 s on 16 vCPUs (AMD EPYC).", "Our DFT code, DD-RSH-CAM's screened stand-in single point with band energies (14 atoms, 4×4×4 k-mesh, bands at 1 k-point): 38 s on 16 vCPUs (AMD EPYC).", "Our DFT code, r²SCAN single point (14 atoms, 3×3×3 k-mesh): 5 s on 4 vCPUs (AMD EPYC 9R45).", "Our DFT code, HSE06 single point with band energies (14 atoms, 4×4×4 k-mesh, bands at 1 k-point): 77 s on 16 vCPUs (Intel Xeon).", "Our DFT code, HSE06 single point (14 atoms, 4×4×4 k-mesh): 43 s on 16 vCPUs (Intel Xeon).", "Our DFT code, r²SCAN single point with band energies (14 atoms, 4×4×4 k-mesh, bands at 4 k-points): 20 s on 4 vCPUs (Intel Xeon).", "Our DFT code, r²SCAN DFPT permittivity and Born charges with their ground state (14 atoms, 3×3×3 k-mesh): 5.4 min on 4 vCPUs (Intel Xeon).", "Our DFT code, r²SCAN DFPT Γ-point phonons with their ground state (14 atoms, 3×3×3 k-mesh): 10 min on 16 vCPUs (Intel Xeon).", "pydefect, finite-size charge corrections, 49 runs: 2 to 4 s each on 4 vCPUs (Intel Xeon), summing to 1.7 min.", "Its runs, timed or not, include those on the perfect crystal, and the semilocal search for the defect's structures."]}}